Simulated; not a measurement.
{"formula": "Rb2AgF3", "space_group": "C2/c", "property": "effective masses", "method": {"name": "r²SCAN without spin–orbit coupling or phonons, as the bare bands' conductivity masses, averaged over each edge's carriers at 300 K", "program": "The DFT code and BoltzTraP2 26.3.1", "known_error": "We have no test on bands as narrow as its holes', whose masses depend strongly on the functional, and whose real carriers often hop as small polarons, while in our tests the electrons' masses of 12 semiconductors were 8% off HSE06's."}, "notes": ["A carrier's mass is the harmonic mean over directions.", "The distance to the next band is the least at one k-point, among the states within 0.1 eV of the edge.", "Values are capped at 50 mₑ. A heavier mass is only rough, and the interpolation's noise can make it far too light.", "Coordinates of k are in the reciprocal axes of the conventional cell.", "The remaining notes are on the crystal's structure and ground state.", "r²SCAN puts Cu's and Ag's filled d levels too high, so such a compound's gap is typically 1 to 2 eV too narrow, and can close."], "caution": "The crystal's structure or ground state is in some doubt; see the notes after the results.", "structure": {"cell": {"a": 12.243, "b": 6.816, "c": 6.674, "beta": 111.15}, "sites": [["Rb", "8f", 0.1565, 0.1528, 0.1778], ["Ag", "4e", 0, 0.5478, 0.25], ["F", "4e", 0, 0.8973, 0.25], ["F", "8f", 0.1751, 0.4912, 0.4569]], "relaxed_in": "r²SCAN", "starting_structure": "a calculated one from the Alexandria database"}, "values": {"electron_mass_mₑ": 0.76, "electron_masses_by_direction_mₑ": {"at 9° from the normal to the bc plane": 0.62, "along b": 0.83, "at 9° from c": 0.91}, "electron_density_of_states_mass_mₑ": 0.76, "effective_density_of_conduction_states_at_300_K_per_cm3": 1.7e+19, "conduction_bottom_at": "Γ", "distance_to_the_next_conduction_band_eV": 1.92, "hole_mass_mₑ": 7.8, "hole_masses_by_direction_mₑ": {"along c": 2.8, "along b": "over 50", "normal to the bc plane": "over 50"}, "hole_density_of_states_mass_mₑ": 14, "effective_density_of_valence_states_at_300_K_per_cm3": 1.3e+21, "valence_top_at": "zone-boundary point k = (0.5, 0.5, 0)", "distance_to_the_next_valence_band_eV": 0.12}, "ground_state": {"method": "r²SCAN", "program": "dft", "energy_above_hull_meV_per_atom": 51, "magnetic_order": "none"}, "notes_on_the_results": {"notes": ["The valence band comes within 0.02 eV of its top at Γ too.", "Holes, whose edge lies at the zone-boundary point k = (0.5, 0.5, 0): 2.75 mₑ along c, 63 along b and 150 normal to the bc plane, with a harmonic mean of 7.78. Their band comes within 0.02 eV of that edge at Γ, where the gap counts as direct. Their density-of-states mass, with all bands and valleys, is 13.6 mₑ. At the edge's own wavevector, the next band lies 0.24 eV lower. Among the states within 0.1 eV of the edge, that vertical distance falls to about 0.12 eV.", "The remaining notes are on the crystal's structure and ground state.", "Another structure of this formula, one built by analogy in space group Cc, lies 14 meV per atom below the crystal."]}, "run_times": {"this_property": ["r²SCAN single point with band energies, 5 runs (12 atoms, 48 k-points): from 4 s (bands at 68 k-points) to 13 s (bands at 294 k-points) on 16 vCPUs, summing to 46 s.", "r²SCAN single point with band energies (12 atoms, 48 k-points, bands at 1 k-point): 12 s on 4 vCPUs (Intel Xeon).", "BoltzTraP2, band interpolation and Boltzmann transport (12 atoms, 3 bands, 476 irreducible k-points): 5 s on 4 vCPUs (Intel Xeon).", "Together these used 13 vCPU-minutes."]}}